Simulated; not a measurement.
{"formula": "BiS2", "space_group": "C2/m", "property": "orbital make-up of the electronic states", "method": {"name": "r²SCAN+rVV10, with Löwdin's projections of the states", "program": "our DFT code", "known_error": "In our tests on 61 crystals, our DFT code and VASP agreed within 0.05 eV on a centre and 1 point on a share nine times in ten, but another choice of orbitals often changes a share by 10 to 60% of itself, and typically moves a centre by 0.1 eV, or by 0.3 for an early metal's d and 0.7 for a metal's p."}, "notes": ["Our DFT code projects the states on free atoms' orbitals, made orthogonal by Löwdin's method, and our own script averages over energy, so counts and shares are approximate.", "A shell's centre is the mean energy of the middle 80% of its filled states, over all its element's atoms, and its marks are the means around their 10% and 90% points. Its count includes its share of the bonds, so a formally empty shell has one too.", "Energies are from the valence-band top, and states are counted down to −17 eV. A shell may have gaps between its marks, so its centre is a mean and needn't be a level. Weight in a distant band can pull a mark far out, and the centre too.", "The shares of the highest filled and the lowest empty state are means over any states that are degenerate with them. Those within 0.3 eV can differ, since a flatter band nearby can outweigh that state.", "The rest of the states lies in shells that aren't named, such as most elements' outer s, or in no orbital, as between the atoms.", "These states are calculated without spin–orbit coupling, which would split Bi 6p.", "The remaining notes are on the crystal's structure and ground state.", "A crystal with this formula and space group has been made, but this one began from another, predicted structure, and needn't have the same arrangement of atoms.", "Without spin–orbit coupling, the gap in r²SCAN+rVV10 of a compound of Pb, Bi or Po can be far wider than the real one, as it is in PbTe and Bi₂Te₃.", "With spin–orbit coupling a gap in r²SCAN+rVV10 is usually too narrow, so it needn't be nearer the real one than the gap without."], "caution": "The crystal's structure or ground state is in some doubt; see the notes after the results.", "structure": {"cell": {"a": 14.992, "b": 4.052, "c": 5.616, "beta": 110.62}, "sites": [["Bi", "4i", 0.1539, 0, 0.0991], ["S", "4i", 0.2122, 0, 0.7136], ["S", "4i", 0.4789, 0, 0.1613]], "relaxed_in": "r²SCAN+rVV10", "starting_structure": "a calculated one from the Alexandria database"}, "values": {"filled_shells": {"Bi 6s": {"electrons_per_atom": 1.9, "centre_eV": -9.89, "lower_mark_eV": -13.5, "upper_mark_eV": -3.2}, "Bi 6p": {"electrons_per_atom": 2.2, "centre_eV": null, "lower_mark_eV": null, "upper_mark_eV": -1.5}, "S 3p": {"electrons_per_atom": 4.5, "centre_eV": -2.43, "lower_mark_eV": -5.8, "upper_mark_eV": -0.4}}, "shares_within_0.3_eV_of_the_valence_band_top_percent": {"S 3p": 91, "Bi 6p": 4, "Bi 6s": 3, "the rest": 2}, "shares_within_0.3_eV_of_the_conduction_band_bottom_percent": {"Bi 6p": 67, "S 3p": 19, "Bi 6s": 2, "the rest": 13}, "shares_of_the_highest_filled_state_percent": {"S 3p": 91, "Bi 6s": 5, "Bi 6p": 2, "the rest": 2}, "shares_of_the_lowest_empty_state_percent": {"Bi 6p": 68, "S 3p": 17, "Bi 6s": 1, "the rest": 13}}, "ground_state": {"method": "r²SCAN+rVV10", "program": "our DFT code", "energy_above_hull_meV_per_atom": 48, "magnetic_order": "none"}, "notes_on_the_results": {"notes": ["Part of Bi 6p lies far down, among the s bands, which pull its lower mark down to −12.2 eV, and can pull its centre too, which comes out at −4.19 eV, so neither is given as a value.", "The remaining notes are on the crystal's structure and ground state.", "Another structure of this formula, one from the Materials Project in space group C2/m too but with its atoms arranged differently, lies 36 meV per atom below the crystal."]}, "run_times": {"this_property": ["Our DFT code, r²SCAN+rVV10 single point with density of states (6 atoms, 245 k-points, 2,156-point k-mesh for the density of states): 18 s on 16 vCPUs (AMD EPYC)."]}}